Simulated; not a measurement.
{"formula": "Y12Ni6Zn", "space_group": "Im-3", "property": "plasma frequency and Fermi velocity", "method": {"name": "r²SCAN", "program": "The DFT code and BoltzTraP2 26.3.1", "known_error": "In our tests on 28 metals, its plasma frequencies missed the measured ones by 13% in the median and were mostly too high, most of all in the magnets Fe and FeSn, at 1.7 and 2.6 times the measured."}, "notes": ["BoltzTraP2 interpolated the bands from 518 irreducible k-points. The sums over the Fermi surface are at 300 K, without spin–orbit coupling. The plasma frequency is Drude's, unscreened. All electrons are taken to have one mean free path λ, which isn't calculated. Correlations that make electrons heavier are left out.", "These are the figures of the magnetic order that is given, and can change much with that order."], "caution": "The crystal's structure or ground state is in some doubt; see the notes after the results.", "structure": {"cell": {"a": 9.677}, "sites": [["Y", "24g", 0, 0.1872, 0.3015], ["Ni", "12e", 0.1213, 0, 0.5], ["Zn", "2a", 0, 0, 0]], "relaxed_in": "r²SCAN", "starting_structure": "a calculated one from the Alexandria database"}, "values": {"plasma_frequency_eV": 1.43, "rms_fermi_velocity_1e5_m_per_s": 1.35, "resistivity_times_mean_free_path_1e-16_ohm_m2": 35.4, "spin_polarisation_of_current_percent": -7}, "ground_state": {"method": "r²SCAN", "program": "dft", "energy_above_hull_meV_per_atom": 16, "magnetic_order": "ferromagnetic", "kind_of_order_is_decided_in_this_method": false}, "notes_on_the_results": {"notes": ["The mean plasma frequency is 0.98 eV for the majority spin and 1.04 eV for the minority spin, which add in squares. In these sums the two spins have 0.51 and 0.51 states per eV and atom, with root-mean-square velocities of 1.30 and 1.40 × 10⁵ m/s. With one relaxation time, the current's spin polarisation is 7%, in favour of the minority spin.", "The remaining notes are on the crystal's structure and ground state.", "The magnetic order is undecided, since the lowest states are too close to rank with confidence. DFT often gives a metal weak moments that the real one lacks, so this one's may not be real."]}, "run_times": {"this_property": ["r²SCAN single point with band energies, 10 runs (19 atoms, 6×6×6 k-mesh, spin-polarised): from 23 s (bands at 18 k-points) to 98 s (bands at 320 k-points) on 16 vCPUs, summing to 11 min.", "BoltzTraP2, band interpolation and Boltzmann transport, 5 runs (19 atoms, 24 bands): from 4 s (18 irreducible k-points) to 9 s (518 irreducible k-points) on 4 vCPUs (Intel Xeon), summing to 26 s.", "Together these used 2.9 vCPU-hours."]}}